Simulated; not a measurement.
{"formula": "ScAlCO", "space_group": "P6_3mc", "property": "orbital make-up of the electronic states", "method": {"name": "r²SCAN, with Löwdin's projections of the states", "program": "our DFT code", "known_error": "In our tests on 61 crystals, our DFT code and VASP agreed within 0.05 eV on a centre and 1 point on a share nine times in ten, but another choice of orbitals often changes a share by 10 to 60% of itself, and typically moves a centre by 0.1 eV, or by 0.3 for an early metal's d and 0.7 for a metal's p."}, "notes": ["Our DFT code projects the states on free atoms' orbitals, made orthogonal by Löwdin's method, and our own script averages over energy, so counts and shares are approximate.", "A shell's centre is the mean energy of the middle 80% of its filled states, over all its element's atoms, and its marks are the means around their 10% and 90% points. Its count includes its share of the bonds, so a formally empty shell has one too.", "Energies are from the valence-band top, and states are counted down to −12 eV. A shell may have gaps between its marks, so its centre is a mean and needn't be a level. Weight in a distant band can pull a mark far out, and the centre too.", "The shares of the highest filled and the lowest empty state are means over any states that are degenerate with them. Those within 0.3 eV can differ, since a flatter band nearby can outweigh that state.", "The rest of the states lies in shells that aren't named, such as most elements' outer s, or in no orbital, as between the atoms. Most metals' empty p shells aren't projected on, so their neighbours' counts and shares take in part of that weight.", "The d shell of Sc is wide enough to take in part of the neighbours' states, so its weight in the filled states can be too high.", "The remaining notes are on the crystal's structure and ground state.", "The gap in r²SCAN is typically 20 to 30% too narrow, by our tests."], "caution": "Some of these results are doubtful; see the notes after them.", "structure": {"cell": {"a": 3.244, "c": 10.176}, "sites": [["Sc", "2b", "1/3", "2/3", 0], ["Al", "2a", 0, 0, 0.2167], ["C", "2b", "1/3", "2/3", 0.6381], ["O", "2a", 0, 0, 0.3932]], "relaxed_in": "r²SCAN", "starting_structure": "a calculated one from the Materials Project"}, "values": {"filled_shells": {"Sc 3d": {"electrons_per_atom": 1.5, "centre_eV": -3.71, "lower_mark_eV": -7.7, "upper_mark_eV": -1.1}, "Al 3p": {"electrons_per_atom": 1.4, "centre_eV": -5.65, "lower_mark_eV": -10.9, "upper_mark_eV": -1.3}, "C 2p": {"electrons_per_atom": 3.8, "centre_eV": -2.17, "lower_mark_eV": -5.0, "upper_mark_eV": -0.9}, "O 2p": {"electrons_per_atom": 5.1, "centre_eV": -4.95, "lower_mark_eV": -6.2, "upper_mark_eV": -3.3}}, "shares_within_0.3_eV_of_the_valence_band_top_percent": {"C 2p": 73, "Sc 3d": 13, "O 2p": 7, "Al 3p": 4, "the rest": 3}, "shares_within_0.3_eV_of_the_conduction_band_bottom_percent": {"Sc 3d": 75, "C 2p": 6, "O 2p": 5, "Al 3p": 5, "the rest": 9}, "shares_of_the_highest_filled_state_percent": {"C 2p": 75, "Sc 3d": 11, "O 2p": 9, "Al 3p": 2, "the rest": 3}, "shares_of_the_lowest_empty_state_percent": {"Sc 3d": 79, "O 2p": 7, "C 2p": 3, "Al 3p": 3, "the rest": 8}}, "ground_state": {"method": "r²SCAN", "program": "our DFT code", "energy_above_hull_meV_per_atom": 0, "magnetic_order": "none"}, "notes_on_the_results": {"notes": ["What a shell has below the lowest energy that is counted, as in the 2s bands of N, O and F, is left out, so its count can be short. That limit may run through a band here, so the marks and centres of Al 3p may depend on it."]}, "run_times": {"this_property": ["Our DFT code, r²SCAN single point with density of states (8 atoms, 243 k-points, 2,400-point k-mesh for the density of states): 11 s on 4 vCPUs (AMD EPYC)."]}}